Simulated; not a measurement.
{"formula": "Sc3Cu3Ge2Si", "space_group": "P-62m", "property": "electric field gradients and quadrupole couplings", "method": {"name": "r²SCAN", "program": "dft", "known_error": "In our tests on 74 crystals, 83 quadrupole couplings of various elements lay typically 10% from the measured ones, and within 25% four times in five, though small ones can be far off."}, "notes": ["The gradients are for atoms at rest. Vzz is the tensor's principal value of largest size. A coupling is the size of eQVzz/h, for the isotope's tabulated quadrupole moment Q (Stone, IAEA, INDC(NDS)-0833, 2021)."], "caution": "Some of these results are doubtful; see the notes after them.", "structure": {"cell": {"a": 6.47, "c": 3.931}, "sites": [["Sc", "3f", 0.4272, 0, 0], ["Cu", "3g", 0.7644, 0, 0.5], ["Ge", "2d", "1/3", "2/3", 0.5], ["Si", "1a", 0, 0, 0]], "relaxed_in": "r²SCAN", "starting_structure": "a calculated one from the Open Quantum Materials Database"}, "values": {"sites": {"Sc": {"Vzz_1e21_V_per_m2": 1.61, "asymmetry": 0.9, "isotope": "45Sc", "quadrupole_coupling_size_MHz": 8.55, "highest_NQR_line_MHz": 1.67}, "Cu": {"Vzz_1e21_V_per_m2": -0.12, "asymmetry": 0.74, "Vzz_axis": "along c", "isotope": "63Cu", "quadrupole_coupling_size_MHz": 0.66, "highest_NQR_line_MHz": 0.359}, "Ge": {"Vzz_1e21_V_per_m2": -6.8, "asymmetry": 0.0, "isotope": "73Ge", "quadrupole_coupling_size_MHz": 32.2, "highest_NQR_line_MHz": 5.37}, "Si": {"Vzz_1e21_V_per_m2": 0.26, "asymmetry": 0.0}}}, "ground_state": {"method": "r²SCAN", "program": "dft", "energy_above_hull_meV_per_atom": 0, "magnetic_order": "none"}, "notes_on_the_results": {"notes": ["By Löwdin's projections, Cu's d orbitals hold 9.71 electrons, and dxy + dx²−y² − (dxz + dyz)/2 − dz² is 0.00, with z along the axis of Vzz. These counts move charge from anions to cations, so they compare only between sites with like neighbours, and to about 0.03 electron. A positive imbalance makes Vzz more positive, but uneven p orbitals, which aren't counted, often outweigh it.", "At Sc, Ge and Si, a coarser mesh of k-points may change the gradient by up to a quarter, or by 0.04 × 10²¹ V/m² where it is small.", "Where the asymmetry is near 1, Vzz's sign and axis say little."]}, "run_times": {"this_property": ["r²SCAN single point with electric field gradients (9 atoms, 3,549 k-points): 23 s on 16 vCPUs (AMD EPYC).", "r²SCAN single point with electric field gradients (9 atoms, 1,600 k-points): 43 s on 4 vCPUs (AMD EPYC).", "r²SCAN single point (9 atoms, 832 k-points): 36 s on 4 vCPUs (AMD EPYC).", "Together these used 11 vCPU-minutes."]}}